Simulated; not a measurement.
{"formula": "Ca3MgNi2", "space_group": "C2/m", "property": "surface energy and work function", "of": {"face": "(2 0 1)", "terminations": ["Ca, with Mg at 0.57 Å and 2 Ni at 2.08 Å beneath it as cut", "Ca, with Ca at 0.87 Å and Ni at 2.14 Å beneath it as cut"]}, "method": {"name": "r²SCAN+rVV10 on a slab", "program": "dft", "known_error": "In our r²SCAN tests, work functions were 0.2 eV too low on average and up to 0.7 (37 faces of 16 crystals), and five elements' mean surface energies within 21% of measurement; compounds' are untested."}, "notes": ["The slab has no spin, so any moment that Ni would take up at the face is left out.", "The surface stress is rough: in our test on one face of a metal, it went from 0.8 to 1.9 N/m with the mesh and the thickness.", "The cut isn't flat, but goes round some atoms.", "The cut breaks 6.1 Ca–Mg (3.24 to 3.32 Å), 1.5 Ca–Ca (3.73 Å), 1.5 Ca–Ni (3.09 Å) and 1.5 Mg–Ni (2.76 Å) bonds per nm², for the two new faces together.", "The slab's two sides differ, so its energy and stress are their means, and any pair of numbers is in the order of the terminations.", "The slab is bare and stoichiometric. A learned potential (PET-OMat) chose its cut and starting positions, from which r²SCAN+rVV10 relaxed it, with its middle held. A reconstruction may have been missed, and no other thickness was tried."], "values": {"mean_surface_energy_J_per_m2": 0.67, "work_function_eV": [2.82, 2.75], "mean_tensile_surface_stress_averaged_over_directions_N_per_m": 0.0, "outer_atoms_move_out_from_slab_middle_A": [{"Ca": -0.09}, {"Ca": -0.14}]}, "structure": {"cell": {"a": 17.263, "b": 3.927, "c": 10.709, "beta": 118.31}, "sites": [["Ca", "4i", 0.0895, 0, 0.3957], ["Ca", "4i", 0.1066, 0, 0.995], ["Ca", "4i", 0.3525, 0, 0.2651], ["Mg", "4i", 0.2933, 0, 0.7228], ["Ni", "4i", 0.2585, 0, 0.9495], ["Ni", "4i", 0.2687, 0, 0.4634]], "relaxed_in": "r²SCAN+rVV10", "starting_structure": "a calculated one from the Alexandria database", "slab": {"atoms": 36, "thickness_A": 14.7, "surface_cell": {"a": 3.93, "b": 16.76, "gamma": 83.3}}}, "ground_state": {"method": "r²SCAN+rVV10", "program": "dft", "energy_above_hull_meV_per_atom": 42, "magnetic_order": "none"}, "run_times": {"this_property": ["The learned potential PET-OMat, first guess at the structure, which DFT may not use (12 atoms): 9 s on 4 vCPUs (AMD EPYC).", "The learned potential PET-OMat, screening and relaxations of candidate slabs, 3 runs (at most 112 atoms): from 71 s (1 face) to 4.9 min (14 faces) on 16 vCPUs, summing to 9.1 min.", "r²SCAN+rVV10 relaxation in a fixed cell, 3 runs (cell with vacuum): from 77 s (24 atoms, 40 k-points, 4 steps) to 4.6 min (36 atoms, 30 k-points, 5 steps) on 16 vCPUs (Intel Xeon), summing to 8.8 min.", "r²SCAN+rVV10 single point, 6 runs: from 66 s (12 atoms, 784 k-points) to 3.0 min (36 atoms, 56 k-points, cell with vacuum) on 16 vCPUs (Intel Xeon), summing to 11 min.", "Together these used 7.7 vCPU-hours.", "These runs were for 3 cuts of its faces together."]}}